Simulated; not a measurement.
{"formula": "Mg4HgI8", "space_group": "C2/m", "property": "orbital make-up of the electronic states", "method": {"name": "r²SCAN+rVV10, with Löwdin's projections of the states", "program": "our DFT code", "known_error": "In our tests on 61 crystals, our DFT code and VASP agreed within 0.05 eV on a centre and 1 point on a share nine times in ten, but another choice of orbitals often changes a share by 10 to 60% of itself, and typically moves a centre by 0.1 eV, or by 0.3 for an early metal's d and 0.7 for a metal's p."}, "notes": ["Our DFT code projects the states on free atoms' orbitals, made orthogonal by Löwdin's method, and our own script averages over energy, so counts and shares are approximate.", "A shell's centre is the mean energy of the middle 80% of its filled states, over all its element's atoms, and its marks are the means around their 10% and 90% points. Its count includes its share of the bonds, so a formally empty shell has one too.", "Energies are from the valence-band top, and states are counted down to −17 eV. A shell may have gaps between its marks, so its centre is a mean and needn't be a level. Weight in a distant band can pull a mark far out, and the centre too.", "The shares of the highest filled and the lowest empty state are means over any states that are degenerate with them. Those within 0.3 eV can differ, since a flatter band nearby can outweigh that state.", "These states are calculated without spin–orbit coupling, which would split Hg 5d and I 5p.", "The remaining notes are on the crystal's structure and ground state.", "The gap of a halide in r²SCAN+rVV10 is typically 25 to 35% too narrow, by our tests."], "caution": "Some of these results are doubtful; see the notes after them.", "structure": {"cell": {"a": 20.207, "b": 4.173, "c": 13.861, "beta": 129.74}, "sites": [["Mg", "4i", 0.1494, 0, 0.4679], ["Mg", "4i", 0.3342, 0, 0.1674], ["Hg", "2a", 0, 0, 0], ["I", "4i", 0.0403, 0, 0.7491], ["I", "4i", 0.2939, 0, 0.9227], ["I", "4i", 0.3365, 0, 0.6649], ["I", "4i", 0.3725, 0, 0.412]], "relaxed_in": "r²SCAN+rVV10", "starting_structure": "a calculated one from the Alexandria database"}, "values": {"filled_shells": {"Hg 5d": {"electrons_per_atom": 10.0, "centre_eV": -3.97, "lower_mark_eV": -4.1, "upper_mark_eV": -3.9}, "I 5p": {"electrons_per_atom": 5.6, "centre_eV": -1.96, "lower_mark_eV": -3.7, "upper_mark_eV": -0.8}}, "shares_within_0.3_eV_of_the_valence_band_top_percent": {"I 5p": 33, "the rest": 67}, "shares_within_0.3_eV_of_the_conduction_band_bottom_percent": {"I 5p": 18, "the rest": 82}, "shares_of_the_highest_filled_state_percent": {"I 5p": 17, "the rest": 83}, "shares_of_the_lowest_empty_state_percent": {"I 5p": 17, "the rest": 83}}, "ground_state": {"method": "r²SCAN+rVV10", "program": "our DFT code", "energy_above_hull_meV_per_atom": 56, "magnetic_order": "none"}, "notes_on_the_results": {"notes": ["The rest of the states lies in shells that aren't named, such as most elements' outer s, or in no orbital, as between the atoms. At the valence-band top and conduction-band bottom it is so large that the named shells are a poor description. Most metals' empty p shells aren't projected on, so their neighbours' counts and shares take in part of that weight."]}, "run_times": {"this_property": ["Our DFT code, r²SCAN+rVV10 single point with density of states (13 atoms, 7×7×7 k-mesh, 14×14×14 k-mesh for the density of states): 12 min on 16 vCPUs (Intel Xeon)."]}}